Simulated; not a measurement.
{"formula": "BaYZn3GaO7", "space_group": "P6_3mc", "property": "surface energy and band edges", "of": {"face": "(1 0 -1 2)", "terminations": ["half a plane of O, with O at 0.60 Å, BaZn at 0.76 Å, half a plane of Ga at 1.36 Å and 4 O at 1.74 Å beneath it as cut", "half a plane of Ga, with 2 O at 0.16 Å, 2 Zn at 1.23 Å, half a plane of O at 1.36 Å and O at 1.44 Å beneath it as cut"]}, "method": {"name": "r²SCAN on a slab", "program": "dft"}, "notes": ["The cut isn't flat, but goes round some atoms.", "The slab's two sides differ, so its energy and stress are their means, and any pair of numbers is in the order of the terminations.", "The slab is bare and stoichiometric. A learned potential (PET-OMat) chose its cut.", "The remaining notes are on the crystal's structure and ground state.", "The gap in r²SCAN is typically 20 to 30% too narrow, by our tests."], "caution": "Some of these results are doubtful; see the notes after them.", "values": {"mean_surface_energy_J_per_m2": null, "ionisation_energy_eV": null, "electron_affinity_eV": null}, "structure": {"cell": {"a": 6.336, "c": 10.304}, "sites": [["Ba", "2b", "1/3", "2/3", 0], ["Y", "2b", "1/3", "2/3", 0.3488], ["Zn", "6c", 0.1708, 0.8292, 0.6643], ["Ga", "2a", 0, 0, 0.4137], ["O", "2a", 0, 0, 0.2326], ["O", "6c", 0.1588, 0.8412, 0.4719], ["O", "6c", 0.4929, 0.5071, 0.2144]], "relaxed_in": "r²SCAN", "starting_structure": "a calculated one from the Materials Project", "slab": {"atoms": 130, "thickness_A": 18.8, "surface_cell": {"a": 6.34, "b": 15.05, "gamma": 90.0}}}, "ground_state": {"method": "r²SCAN", "program": "dft", "energy_above_hull_meV_per_atom": 0, "magnetic_order": "none"}, "notes_on_the_results": {"notes": ["As cut, the slab has an electric field inside, from a polar cut or from charge that passes between its sides, and it wasn't relaxed. Another termination of this face needn't have one. Such a field tilts a slab's levels, and makes its energy depend on its thickness. So its figures are unreliable, and none is given as a value.", "The cut breaks 7.3 Zn–O (1.92 to 2.00 Å), 6.3 Ba–O (2.82 to 3.18 Å), 2.1 Y–O (2.23 to 2.30 Å) and 1.0 Ga–O (1.84 Å) bonds per nm², besides 4.2 Ba–O (3.51 Å) contacts, for the two new faces together."], "on_the_method": {"known_error": "None applies, since it gives no value."}}, "run_times": {"this_property": ["The learned potential PET-OMat, first guess at the structure, which DFT may not use (26 atoms): 9 s on 4 vCPUs (Intel Xeon).", "The learned potential PET-OMat, screening and relaxations of candidate slabs, 6 runs: from 3.7 min (at most 128 atoms, 1 face) to 14 min (at most 128 atoms, 9 faces) on 16 vCPUs (AMD EPYC), summing to 41 min.", "r²SCAN single point, 18 runs: from 23 s (52 atoms, 8 k-points, cell with vacuum) to 15 min (130 atoms, 45 k-points, cell with vacuum) on 16 vCPUs (AMD EPYC), summing to 58 min.", "r²SCAN single point, 6 runs: from 13 s (26 atoms, 48 k-points) to 52 s (26 atoms, 56 k-points) on 4 vCPUs (AMD EPYC), summing to 3.3 min.", "r²SCAN relaxation in a fixed cell, 4 runs (cell with vacuum): from 21 s (52 atoms, 6 k-points, 6 steps) to 2.6 min (156 atoms, 4 k-points, 9 steps) on 16 vCPUs (AMD EPYC), summing to 4.9 min.", "r²SCAN single point with band energies, 2 runs (cell with vacuum): 83 s (78 atoms, 8 k-points, bands at 14 k-points) and 3.7 min (156 atoms, 4 k-points, bands at 12 k-points) on 16 vCPUs (AMD EPYC).", "r²SCAN single point with band energies, 2 runs (26 atoms, bands at 1 k-point): 16 s (32 k-points) and 18 s (48 k-points) on 4 vCPUs (AMD EPYC).", "HSE06 single point (26 atoms, 48 k-points): 39 s on 16 vCPUs (AMD EPYC).", "HSE06 single point, 2 runs (4 k-points, cell with vacuum): 56 s (52 atoms) and 4.8 min (104 atoms) on 16 vCPUs (AMD EPYC).", "Together these used 31 vCPU-hours.", "These runs were for 7 cuts of its faces together."]}}